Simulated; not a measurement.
{"formula": "Fe3P", "space_group": "I-4", "property": "the elastic constants, and the bulk, shear and Young's moduli", "method": {"name": "small strains, starting from the crystal as relaxed in optB88-vdW", "program": "VASP 6.6.1", "run_in": "optB88-vdW", "as_run": ["VASP strained the relaxed crystal, in optB88-vdW."], "in_general": "The cell is strained slightly along each independent direction, its atoms are relaxed, and the elastic constants are read from the stresses, in the ground state's own method and magnetic order. The moduli are Hill's means for a dense polycrystal at 0 K. They say how a perfect crystal gives at first, and nothing of when it yields or breaks. Our DFT code, VASP or ABINIT gives the forces and stresses, and our own scripts fit the constants to them. Outside our DFT code they also relax the atoms, and they correct VASP's stress for its cutoff."}, "notes": ["VASP strained the relaxed crystal, in optB88-vdW."], "structure": {"cell": {"a": 9.049, "c": 4.374}, "sites": [["Fe", "8g", 0.0315, 0.1374, 0.2401], ["Fe", "8g", 0.0779, 0.6057, 0.0178], ["Fe", "8g", 0.1693, 0.7202, 0.49], ["P", "8g", 0.0455, 0.2098, 0.7442]], "relaxed_in": "optB88-vdW", "starting_structure": "a calculated one from the Materials Project"}, "values": {"bulk_modulus_in_GPa": null, "shear_modulus_in_GPa": null, "Young's_modulus_in_GPa": null}, "notes_on_the_results": {"notes": ["Stiffness: no result. A strained cell's calculation didn't finish."]}, "run_times": {"this_calculation": ["The learned potential PET-OMat, finite-difference Hessian to precondition DFT's relaxation, 3 runs (16 atoms): 13 to 16 s each on 4 vCPUs (AMD EPYC), summing to 44 s.", "VASP, optB88-vdW relaxation in a fixed cell for the elastic constants, 2 runs (16 atoms, 10×10×10 k-mesh, spin-polarised, 4 steps): 2.4 to 2.8 h each on 32 vCPUs.", "VASP, optB88-vdW relaxation in a fixed cell for the elastic constants, unfinished (16 atoms, 10×10×10 k-mesh, spin-polarised): 5.0 h on 32 vCPUs (AMD EPYC).", "Together these used 324 vCPU-hours."]}}